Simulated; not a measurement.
{"formula": "CsNa5Au2", "space_group": "Immm", "property": "relaxed structure and formation energy", "method": {"name": "r²SCAN", "program": "our DFT code", "known_error": "On alloys and other crystals with few anions or none in our tests, it missed measured formation enthalpies by 0.05 eV per atom and volumes by 1.5% on average. Its competing phases and elements may have used any of our builds. Put on one zero, their energies agreed within 0.13 meV per atom in nine of ten, but about one magnetic run in fifty ended in another state."}, "notes": ["A learned potential took the relaxation's first steps, and DFT finished it. No distortion of lower symmetry was looked for, except any that an order of spins or orbitals brings, so the crystal may be unstable against one.", "The values with spin–orbit coupling rest on a further run, with no atom moved. All the others leave it out. In our tests on six compounds, our DFT code and VASP differed by 0.01 eV per atom on average in the coupling's effect on the formation energy.", "The hull is built from a list of measured and predicted phases of these elements, in the same method. Most of those were relaxed by a learned potential and then loosely by DFT, which in a few left the potential's cell as it was.", "In our tests the cohesive energies of 22 transition metals missed by 0.4 eV per atom on average, and a compound carries its elements' errors in proportion.", "The states at the Fermi level are averaged over about 0.1 eV.", "A label such as Na1 counts that element's sites, in the structure's order.", "The formation energy is relative to bcc Cs, bcc Na and fcc Au.", "Our list of phases has no other structure of this formula, so none was compared."], "values": {"formation_energy_eV_per_atom": -0.201, "energy_above_hull_meV_per_atom": 12, "cohesive_energy_eV_per_atom": 1.81, "band_gap_eV": 0.0, "states_at_fermi_level_per_eV_per_atom": 0.16, "unenhanced_sommerfeld_coefficient_mJ_per_K2_per_mol_of_atoms": 0.37, "density_g_per_cm3": 4.03, "volume_Å3_per_atom": 33.08, "magnetic_order": "none", "formation_energy_with_spin_orbit_eV_per_atom": -0.187, "band_gap_with_spin_orbit_eV": 0.0, "states_at_fermi_level_with_spin_orbit_per_eV_per_atom": 0.14, "dimensions_of_bonding": 3, "is_polar": false, "nearest_neighbours_Å": {"Na–Au": 2.98, "Cs–Au": 3.81}, "neighbours": {"Cs": "4 Au at 3.81 Å, 14 Na (4 at 4.25, 8 at 4.33 and 2 at 4.66 Å) and 2 Cs at 4.78 Å", "Na1": "2 Au at 2.98 Å (180° apart), 8 Na at 3.57 Å and 2 Cs at 4.66 Å", "Na2": "3 Au (2 at 3.07 and 1 at 3.11 Å), 5 Na (2 at 3.29, 1 at 3.37 and 2 at 3.57 Å) and 3 Cs (1 at 4.25 and 2 at 4.33 Å) [1 more Na at 4.09 Å]", "Au": "7 Na (1 at 2.98, 4 at 3.07 and 2 at 3.11 Å) and 2 Cs at 3.81 Å"}, "lowest_mixture_of_other_formulas": [{"formula": "Na2Au", "space_group": "I4/mcm", "share_of_atoms": 0.75, "formation_energy_eV_per_atom": -0.284, "structure_is_from": "the Materials Project"}, {"formula": "Cs", "share_of_atoms": 0.125}, {"formula": "Na", "share_of_atoms": 0.125}], "energy_above_that_mixture_meV_per_atom": 12}, "structure": {"cell": {"a": 4.783, "b": 9.312, "c": 11.884}, "sites": [["Cs", "2a", 0, 0, 0], ["Na", "2d", 0.5, 0, 0.5], ["Na", "8l", 0, 0.1808, 0.328], ["Au", "4j", 0.5, 0, 0.2492]], "relaxed_in": "r²SCAN", "before_relaxation": {"source": "a calculated one from the Alexandria database", "space_group": "Immm", "cell": {"a": 4.821, "b": 9.368, "c": 11.969}, "sites": [["Cs", "2a", 0, 0, 0], ["Na", "2d", 0.5, 0, 0.5], ["Na", "8l", 0, 0.1817, 0.3309], ["Au", "4j", 0.5, 0, 0.2482]]}}, "notes_on_the_results": {"notes": ["The relaxed crystal is itself among the listed phases, one from Alexandria.", "No moments survive from a start with parallel spins.", "It has no gap, as the valence and conduction bands overlap, by at least 0.45 eV.", "With spin–orbit coupling it has no gap, as the valence and conduction bands overlap by at least 0.27 eV. Without it there is none, as they overlap by at least 0.45 eV. The two overlaps come from different k-points, so a change in them needn't all be the coupling's."]}, "run_times": {"relaxation_and_ground_state": ["The learned potential PET-MAD, first guess at the structure, which DFT may not use (8 atoms): 6 s on 4 vCPUs (AMD EPYC).", "Our DFT code, r²SCAN single point, 4 runs (8 atoms): from 19 s (135 k-points, spin-polarised, light settings) to 44 s (432 k-points) on 4 vCPUs (Intel Xeon), summing to 1.9 min.", "Our DFT code, r²SCAN relaxation (8 atoms, 144 k-points, 4 steps): 11 s on 16 vCPUs (Intel Xeon).", "Our DFT code, r²SCAN single point with band energies, 2 runs (8 atoms, 192 k-points): 12 s (bands at 161 k-points) and 18 s (bands at 479 k-points) on 16 vCPUs (Intel Xeon).", "Our DFT code, r²SCAN single point with band energies, 2 runs (8 atoms, 192 k-points): 12 s (bands at 16 k-points) and 22 s (bands at 10 k-points) on 4 vCPUs (Intel Xeon).", "Our DFT code, r²SCAN single point with density of states (8 atoms, 108 k-points, 864-point k-mesh for the density of states): 6 s on 16 vCPUs (Intel Xeon).", "Our DFT code, r²SCAN+SOC single point with density of states (8 atoms, 108 k-points, 864-point k-mesh for the density of states): 23 s on 16 vCPUs (Intel Xeon).", "Our DFT code, r²SCAN+SOC single point with band energies (8 atoms, 108 k-points, bands at 12 k-points): 12 s on 16 vCPUs (Intel Xeon).", "Together these used 32 vCPU-minutes."]}}